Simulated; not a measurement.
{"formula": "Y3SeS2", "space_group": "Immm", "property": "Bader charges", "method": {"name": "r²SCAN, with Bader's analysis of the density", "program": "our DFT code", "known_error": "In our tests on over 100 crystals, our DFT code's and VASP's mean charges of an element differed by 0.01 e in the median, and by about 0.3 e at most, in perchlorates, where our DFT code's match a calculation with all the electrons."}, "notes": ["A Bader charge is not an oxidation state: in a salt it's usually smaller, and in an alloy it also counts how the atoms share the space.", "Our own script averages the atoms' charges, and gives any maximum of the density on a bond between two like atoms of a non-metal or metalloid to those atoms.", "Electrons between the atoms, as in an electride, count as an atom's unless the density has a maximum there."], "caution": "The crystal's structure or ground state is in some doubt; see the notes after the results.", "structure": {"cell": {"a": 3.963, "b": 5.605, "c": 11.898}, "sites": [["Y", "2a", 0, 0, 0], ["Y", "4i", 0, 0, 0.3224], ["Se", "2d", 0.5, 0, 0.5], ["S", "4j", 0.5, 0, 0.1634]], "relaxed_in": "r²SCAN", "starting_structure": "a calculated one from the Alexandria database"}, "values": {"mean_charges_e": {"Y": 1.71, "Se": -1.62, "S": -1.75}, "mean_basin_volumes_Å3": {"Y": 15.6, "Se": 30.4, "S": 27.4}}, "ground_state": {"method": "r²SCAN", "program": "our DFT code", "energy_above_hull_meV_per_atom": 19, "magnetic_order": "none"}, "notes_on_the_results": {"notes": ["The remaining notes are on the crystal's structure and ground state.", "Another structure of this formula, one from OQMD in space group P-3m1, lies 6 meV per atom below the crystal."]}, "run_times": {"this_property": ["Our DFT code, r²SCAN single point with Bader charges (6 atoms, 648 k-points): 16 s on 4 vCPUs (Intel Xeon)."]}}